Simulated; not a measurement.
{"formula": "SmSF", "space_group": "P4/nmm", "property": "Seebeck coefficient against doping and temperature", "of": {"carriers": "holes"}, "method": {"name": "Boltzmann equation at a constant relaxation time, on r²SCAN's bands with spin–orbit coupling", "program": "VASP 6.6.1 and BoltzTraP2 26.3.1", "known_error": "In our only tests with gaps over 1 eV in r²SCAN, on three oxides and TiCoSb, whose gaps reach 2.2 eV, it fell short of all 14 measured coefficients, typically by a third."}, "notes": ["The bands are VASP's, with its own PAW files, since our DFT code can't give spin–orbit coupling with the PAW files that we made to hold 4f in the core. So their gap without the coupling can differ from the ground state's.", "BoltzTraP2 interpolated the bands from 136 k-points that symmetry leaves distinct, and misses further points near the edges by about 1 meV.", "Each mass is that of one parabolic band with as many holes and the same conductivity or Seebeck coefficient.", "The values without an axis are for grains of all orientations side by side.", "While one sign of carrier conducts, the coefficient depends on how the relaxation time changes with energy, and not on its length. The second set of values has scattering in proportion to the density of states, which in doped crystals missed measurements by more, nearly always falling short, and sometimes had the wrong sign.", "Doping only moves the Fermi level in the static crystal's bands, which is crude at 10²¹ per cm³. Phonon drag and polarons are left out, and whether the crystal can be so doped or so heated isn't calculated.", "The remaining notes are on the crystal's structure and ground state.", "Sm is calculated as trivalent, with its 4f electrons held in the core, so their moment and levels are left out. Its PAW file is pslibrary's, regenerated with an added f projector that was set by agreement with VASP.", "Sm's empty 4f level may really lie below the conduction band, and narrow the gap.", "The gap in r²SCAN is typically 20 to 30% too narrow, by our tests."], "caution": "Some of these results are doubtful; see the notes after them.", "values": {"net_doping_per_cm3": [1e+18, 1e+19, 1e+20, 1e+21], "seebeck_coefficient_microvolt_per_K": {"300 K": [499, 305, 141, 60], "600 K": [626, 430, 245, 117], "900 K": [711, 514, 322, 164]}, "seebeck_coefficient_with_scattering_by_density_of_states_microvolt_per_K": {"300 K": [418, 225, 70, 3], "600 K": [528, 331, 147, 30], "900 K": [601, 404, 212, 69]}, "seebeck_coefficient_by_axis_microvolt_per_K": {"a": {"300 K": [498, 304, 139, 55], "600 K": [621, 424, 239, 113], "900 K": [707, 509, 318, 164]}, "c": {"300 K": [520, 330, 194, 101], "600 K": [713, 516, 329, 146], "900 K": [762, 564, 367, 168]}}, "conductivity_over_relaxation_time_1e18_per_ohm_m_s": {"300 K": [0.043, 0.42, 3.7, 22], "600 K": [0.032, 0.31, 2.9, 21], "900 K": [0.025, 0.25, 2.4, 20]}, "conductivity_over_relaxation_time_by_axis_1e18_per_ohm_m_s": {"a": {"300 K": [0.062, 0.61, 5.4, 29], "600 K": [0.045, 0.44, 4.1, 28], "900 K": [0.034, 0.34, 3.3, 26]}, "c": {"300 K": [0.0044, 0.043, 0.41, 7.6], "600 K": [0.0054, 0.054, 0.56, 7.2], "900 K": [0.0059, 0.059, 0.6, 6.3]}}, "undoped_seebeck_coefficient_microvolt_per_K": {"900 K": -426}, "undoped_seebeck_coefficient_with_scattering_by_density_of_states_microvolt_per_K": {"900 K": -845}, "undoped_seebeck_coefficient_by_axis_microvolt_per_K": {"a": {"900 K": -397}, "c": {"900 K": -622}}, "undoped_conductivity_over_relaxation_time_1e18_per_ohm_m_s": {"900 K": 0.00038}, "undoped_conductivity_over_relaxation_time_by_axis_1e18_per_ohm_m_s": {"a": {"900 K": 0.00049}, "c": {"900 K": 0.00014}}, "undoped_carriers_of_each_sign_per_cm3": {"900 K": 4100000000000000.0}, "fermi_level_below_the_valence_band_top_eV": {"300 K": [-0.08, -0.02, 0.06, 0.21], "600 K": [-0.24, -0.12, 0.01, 0.19], "900 K": [-0.43, -0.25, -0.07, 0.15]}, "conductivity_mass_in_electron_masses": {"300 K": [0.66, 0.67, 0.76, 1.3], "600 K": [0.89, 0.9, 0.96, 1.3], "900 K": [1.1, 1.1, 1.2, 1.4]}, "seebeck_mass_in_electron_masses": {"300 K": [1.0, 1.1, 1.2, 2.1], "600 K": [1.4, 1.4, 1.5, 2.2], "900 K": [1.8, 1.8, 1.9, 2.3]}, "highest_power_factor_over_relaxation_time_1e10_W_per_m_K2_s": {"300 K": 8.0, "600 K": 29, "900 K": 53}, "doping_at_that_power_factor_per_cm3": {"300 K": 1e+21, "600 K": 1e+21, "900 K": 1e+21}, "seebeck_coefficient_at_that_power_factor_microvolt_per_K": {"300 K": 60, "600 K": 117, "900 K": 164}, "with_a_coefficient_of_at_least_100_microvolt_per_K": {"highest_power_factor_over_relaxation_time_1e10_W_per_m_K2_s": {"300 K": 7.5}, "doping_at_that_power_factor_per_cm3": {"300 K": 1e+20}, "seebeck_coefficient_at_that_power_factor_microvolt_per_K": {"300 K": 122}}, "gap_of_these_bands_eV": 1.57}, "structure": {"origin_choice": 2, "cell": {"a": 3.875, "c": 6.878}, "sites": [["Sm", "2c", 0.25, 0.25, 0.2274], ["S", "2c", 0.25, 0.25, 0.6473], ["F", "2a", 0.75, 0.25, 0]], "relaxed_in": "r²SCAN", "starting_structure": "a measured one from the Crystallography Open Database"}, "ground_state": {"method": "r²SCAN", "program": "our DFT code", "energy_above_hull_meV_per_atom": 0, "magnetic_order_without_4f_moments": "none"}, "notes_on_the_results": {"notes": ["The bands have a gap of 1.57 eV, against a gap of 1.65 eV without spin–orbit coupling. The 4f electrons of Sm are held in the core. That leaves out their moments, which would scatter the carriers, and their levels, which may lie in the gap and trap them.", "Within 0.3 eV of their top, the valence bands have maxima at Γ (one valley), at Γ (one valley, 0.09 eV lower) and at Γ (one valley, 0.30 eV lower).", "The undoped values hang on the gap, and the coefficient above all on the assumption that electrons and holes have the same relaxation time. At 900 K they hold only for a perfect crystal, since a real one's defects can outnumber so few carriers. At 900 K the coefficient can be tens of μV/K off, since the sums count no state over 18 kT from the Fermi level. At 300 and 600 K the gap is too wide for the sums to give them.", "The highest power factor is sought among the dopings of 10¹⁷ to 10²¹ per cm³ that give the coefficient the carriers' own sign, and leave the Fermi level within 0.5 eV of the gap. At 300, 600 and 900 K it is still rising at one of those limits. At 300 K its coefficient is under 100 μV/K in size, so the carriers' own conduction of heat would leave a poor thermoelectric."]}, "run_times": {"this_property": ["VASP, r²SCAN single point, 2 runs (6 atoms): 32 s (75 k-points, light settings) and 32 s (192 k-points) on 4 vCPUs (AMD EPYC).", "VASP, r²SCAN single point with band energies (6 atoms, 100 k-points, bands at 90 k-points): 78 s on 4 vCPUs (AMD EPYC).", "VASP, r²SCAN+SOC single point with band energies, 3 runs (6 atoms, 100 k-points): from 5.7 min (bands at 50 k-points) to 6.4 min (bands at 60 k-points) on 4 vCPUs (AMD EPYC), summing to 18 min.", "BoltzTraP2, band interpolation and Boltzmann transport (6 atoms, 5 bands, 136 irreducible k-points): 4 s on 4 vCPUs (AMD EPYC).", "BoltzTraP2, band interpolation and search for valleys (6 atoms, 5 bands, 136 irreducible k-points): 2 s on 4 vCPUs (AMD EPYC).", "Together these used 82 vCPU-minutes."]}}